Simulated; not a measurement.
{"formula": "Li2V6O15", "space_group": "C2/m", "property": "band gap", "method": {"name": "HSE06, without phonons or spin–orbit coupling", "program": "dft", "known_error": "In our tests HSE06 and r²SCAN disagreed on which magnets are half-metals, as on Co₂MnSi and Co₂FeSi, and we have no test of one spin's gap against measurement."}, "notes": ["HSE06 exaggerates a metal's splitting of the spins, and can make a half-metal of one that really has no such gap, or no moments.", "The calculation keeps the crystal's symmetry, so it could miss a gap that needs orbitals or charges to order, or atoms to pair.", "The remaining notes are on the crystal's structure and ground state.", "r²SCAN+U can choose the wrong magnetic order, or give one to a crystal that really has none.", "A U can give moments to a compound with one d electron that really has none, as it does the metal SrVO₃, and VO₂, whose ions really pair."], "caution": "The crystal's structure or ground state is in some doubt; see the notes after the results.", "structure": {"cell": {"a": 15.601, "b": 3.577, "c": 10.147, "beta": 113.12}, "sites": [["Li", "4i", 0.0187, 0, 0.3358], ["V", "4i", 0.1204, 0, 0.1117], ["V", "4i", 0.2905, 0, 0.4151], ["V", "4i", 0.3412, 0, 0.1104], ["O", "2a", 0, 0, 0], ["O", "4i", 0.1176, 0, 0.2699], ["O", "4i", 0.1839, 0, 0.9443], ["O", "4i", 0.2409, 0, 0.5706], ["O", "4i", 0.2702, 0, 0.2294], ["O", "4i", 0.365, 0, 0.9318], ["O", "4i", 0.4019, 0, 0.4959], ["O", "4i", 0.4451, 0, 0.2373]], "relaxed_in": "r²SCAN+U (U = 1 eV on V)", "starting_structure": "a calculated one from the Alexandria database"}, "values": {"band_gap_eV": 0.0, "gap_of_one_spin_eV": 3.71, "sizes_of_the_largest_moments_within_atomic_spheres_μB": {"V": 0.51, "O": 0.1}}, "ground_state": {"method": "r²SCAN+U", "program": "dft", "energy_above_hull_meV_per_atom": 29, "band_gap_eV": 0.0, "magnetic_order": "ferromagnetic", "kind_of_order_is_decided_in_this_method": false}, "notes_on_the_results": {"notes": ["It is a half-metal in HSE06: the minority spin has a gap of 3.71 eV, with the Fermi level about 2.8 eV above the gap's lower edge.", "In r²SCAN+U it is a half-metal too.", "The remaining notes are on the crystal's structure and ground state.", "Another structure of this formula, one from the Materials Project in space group C2/m too but with its atoms arranged differently, lies 6 meV per atom below the crystal.", "The magnetic order is undecided, since the lowest states are too close to rank with confidence.", "The ground state's Fermi level lies about 1.1 eV above a gap of about 0.9 eV, with 2 electrons between them for every 23 atoms.", "The crystal comes out as a metal with its U, which suits insulators: a U favours moments, and an order of charges or orbitals that would open a gap can be missed."]}, "run_times": {"this_property": ["HSE06 single point with band energies, 2 runs (23 atoms, 60 k-points, bands at 6 k-points, spin-polarised): 2.2 to 2.5 min each on 16 vCPUs (Intel Xeon).", "PBEsol+U single point, 2 runs (23 atoms, 15 k-points, spin-polarised): 15 s each on 4 vCPUs (Intel Xeon).", "PBEsol+U search for the lowest filling of the orbitals (23 atoms, 15 k-points, spin-polarised, light settings): 3.4 min on 4 vCPUs (Intel Xeon).", "Together these used 90 vCPU-minutes."]}}